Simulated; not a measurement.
{"formula": "Ga2Te3", "space_group": "Imm2", "property": "spin–orbit splittings at the band edges", "method": {"name": "r²SCAN with spin–orbit coupling", "program": "dft", "known_error": "In our tests on 11 semiconductors with no atom heavier than tellurium, r²SCAN's split-off energies were typically 5% under the measured ones (in Carrier and Wei, arXiv:cond-mat/0403409), while its gaps are usually too narrow, and its spin splittings have had only one test against measurement (Sakano et al., arXiv:1205.3005)."}, "notes": ["The bands, and so the gap, were made self-consistent with spin–orbit coupling, with no atom moved.", "Coordinates of k are in the reciprocal axes of the conventional cell.", "The remaining notes are on the crystal's structure and ground state.", "Without spin–orbit coupling, a narrow gap in r²SCAN+rVV10 of a compound of Sb, Te, Hg or Tl can be too wide as well as too narrow."], "caution": "Some of these results are doubtful; see the notes after them.", "structure": {"cell": {"a": 4.155, "b": 12.533, "c": 6.013}, "sites": [["Ga", "4d", 0, 0.1613, 0], ["Te", "2a", 0, 0, 0.2603], ["Te", "4d", 0, 0.3439, 0.2208]], "relaxed_in": "r²SCAN+rVV10", "starting_structure": "a calculated one from the Materials Project"}, "values": {"r²SCAN_gap_without_the_coupling_eV": 0.54, "r²SCAN_gap_with_the_coupling_eV": 0.55, "valence_top_at": "near k = (0.01, 0.99, 0)", "conduction_bottom_at": "near k = (0, 0.9, 0.36)", "valence_spin_splitting_meV": 4, "valence_spin_splitting_coefficient_α_eV_Å": 0.23, "conduction_spin_splitting_meV": 38}, "measured": ["Measured on Ga2Te3 (sphalerite type, F-43m): band gap 1.1 eV.", "Measured on Ga2Te3 (sphalerite, F-43m): band gap 1.35 eV (298 K)."], "ground_state": {"method": "r²SCAN+rVV10", "program": "dft", "energy_above_hull_meV_per_atom": 11, "magnetic_order": "none"}, "notes_on_the_results": {"notes": ["r²SCAN's gap with the coupling, 0.55 eV, is well under HSE06's with spin–orbit coupling, 0.93, which can make the spin splittings many times too large.", "Without the coupling, neither edge is a threefold level that lies clear of the other bands, so no split-off energy is given.", "Spins at the valence edge: the band's two branches lie 3.5 meV apart. The edge lies 0.008 Å⁻¹ from the zone-boundary point k = (0, 1, 0), where time reversal makes them meet, and under 1 meV higher than the band there. Near that point they part by 2αk, with a linear coefficient α of 0.23 eV Å along [1 0 0] and next to nothing across it. The spins keep mostly to one axis, along [0 1 0]. Their component along it makes up 96% of their squared length, with each direction of k weighted by its splitting squared. Rashba's pattern makes up 31% of the spins' squared length, with the same weights.", "Spins at the conduction edge: the band's two branches lie 38 meV apart, with their spins along [1 0 0]. The edge is a valley away from the k-points at which time reversal makes them meet, so it has no linear coefficient. Of such points the band comes nearest to the edge at the zone-boundary point k = (0, 0.5, 0.5), 72 meV higher, near which its branches part by 2αk, with α of 0.68 eV Å along [1 0 0], 0.45 roughly along [0 1 3], and next to nothing at right angles to both.", "The remaining notes are on the crystal's structure and ground state.", "The crystal lies 11 meV per atom above another structure of this formula, one from the Materials Project in space group Cc."]}, "run_times": {"this_property": ["r²SCAN single point, 2 runs (5 atoms): 10 s (64 k-points) and 16 s (243 k-points) on 4 vCPUs (AMD EPYC).", "r²SCAN single point with band energies, 2 runs (5 atoms, 135 k-points): 12 s (bands at 28 k-points) and 20 s (bands at 164 k-points) on 4 vCPUs (AMD EPYC).", "r²SCAN+SOC single point with band energies (5 atoms, 120 k-points, with a search for the band edges over many further k-points): 18 s on 16 vCPUs (AMD EPYC).", "Together these used 8.7 vCPU-minutes."]}}